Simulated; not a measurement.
{"formula": "TbPO4", "space_group": "I4_1/amd", "property": "the elastic constants, and the bulk, shear and Young's moduli, in HSE06+D3", "method": {"name": "small strains in HSE06, starting from the crystal as relaxed in HSE06+D3", "program": "dft", "run_in": "HSE06+D3", "as_run": ["The DFT code strained the relaxed crystal in HSE06+D3. Its stresses are corrected for a coarse k-mesh by runs of r²SCAN+rVV10."], "in_general": "The crystal is relaxed in HSE06, with D3 dispersion if its ground state is in HSE06+D3 or has layers, chains or molecules, and strained slightly along each independent direction, in its magnetic order. Each cell's atoms are relaxed on a coarse k-mesh, and r²SCAN's change of stress on a fine one corrects for that, except in magnetic, correlated or nearly gapless insulators. The moduli are Hill's means at 0 K. The DFT code relaxes the crystal and each strained cell's atoms, and gives the stresses. Our own scripts combine them and fit the constants.", "caveats": ["Our PAW files hold the 4f electrons of Tb in the core, as those of a trivalent ion, so its 4f moments and levels are left out unless a method treats that shell by name."]}, "notes": ["The DFT code strained the relaxed crystal in HSE06+D3. Its stresses are corrected for a coarse k-mesh by runs of r²SCAN+rVV10."], "caution": "Some of these results are doubtful; see the notes after them.", "values": {"bulk_modulus_in_HSE06+D3_in_GPa": 160, "shear_modulus_in_HSE06+D3_in_GPa": 66, "Young's_modulus_in_HSE06+D3_in_GPa": 173}, "structure": {"origin_choice": 2, "cell": {"a": 6.877, "c": 6.014}, "sites": [["Tb", "4a", 0, 0.75, 0.125], ["P", "4b", 0, 0.25, 0.375], ["O", "16h", 0, 0.0753, 0.2163]], "relaxed_in": "HSE06+D3", "starting_structure": "a measured one from the Crystallography Open Database"}, "notes_on_the_results": {"notes": ["Elastic constants in GPa (atoms relaxed under strains of about 1%, x along a and y in the plane of a and b): C₁₁ = 304, C₁₂ = 31.5, C₁₃ = 103, C₃₃ = 390, C₄₄ = 77.0, C₆₆ = 15.4.", "A polycrystal, by Hill's mean: bulk modulus 160 GPa, shear modulus 65.5 GPa, Young's modulus 173 GPa, Poisson's ratio 0.32. The crystal is so anisotropic that the mean is only a rough guide, since Reuss's and Voigt's bounds put the shear modulus between 46.5 and 84.5 GPa.", "Held at the hybrid's lattice and not its own, and with its atoms relaxed, r²SCAN+rVV10 gives a bulk modulus of 168 GPa and a shear modulus of 65.8 GPa."]}, "run_times": {"this_calculation": ["r²SCAN+rVV10 relaxation in a fixed cell for the elastic constants (12 atoms, 5×5×5 k-mesh, 4 steps): 31 s on 4 vCPUs (AMD EPYC).", "r²SCAN+rVV10 relaxation in a fixed cell for the elastic constants, 4 runs (12 atoms, 5×5×5 k-mesh): from 16 s (5 steps) to 38 s (6 steps) on 16 vCPUs (AMD EPYC), summing to 1.8 min.", "HSE06+D3 relaxation in a fixed cell for the elastic constants, 4 runs (12 atoms, 3×3×3 k-mesh): from 36 s (2 steps) to 96 s (5 steps) on 16 vCPUs, summing to 3.5 min.", "r²SCAN+rVV10 single point for the elastic constants, 8 runs (12 atoms): from 7 s (3×3×3 k-mesh) to 18 s (5×5×5 k-mesh) on 4 vCPUs (AMD EPYC), summing to 91 s.", "Together these used 93 vCPU-minutes."]}}